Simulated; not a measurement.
{"step": "CHCHC(CHC)CHCH* → CHCHC(CHC)CHC* + H*", "face": "Ni(111)", "about": "Part of a network of reactions for the thermal atomic layer deposition of Ni on itself. The slab was cut from the crystal at rev-vdW-DF2's lattice (a = 3.497 Å), and is 6.1 Å thick, with its lowest 50% of atoms held. It's a magnet in rev-vdW-DF2, with up to 0.7 μB on an atom, and the learned potentials that proposed its structures take no spin. In rev-vdW-DF2's tests of this slab with Cl, CO and an adatom, a finer k-mesh than the energies' moved an energy of adsorption by up to 0.01 eV (0.8%), a wider cell (where the site was the same) by 0.007 eV (0.4%), and more held layers by 0.01 eV (0.6%), where the percentages are of those energies' mean size. r²SCAN+rVV10 makes the clean slab a stronger magnet than rev-vdW-DF2 does (0.81 μB an atom against 0.65), and can stand apart on it: counted from CH₄ and H₂, it puts a C atom 0.48 eV higher, against at most 0.13 on the pure metals without spin.", "method": "Plane-wave PAW DFT in our DFT code. rev-vdW-DF2 made the structures and vibrations, from starts that learned potentials proposed, and r²SCAN+rVV10, optB88-vdW and RPBE are single points on those structures. optB88-vdW is close kin to rev-vdW-DF2, so their agreement shows little, and RPBE has no dispersion, so it binds large fragments too weakly. A star marks what is adsorbed. Each fragment is alone in its cell on a clean face, where a film that grows is crowded and rough. Energies are electronic, with no zero-point energy unless they say so. The slab is Ni64, with its lowest 32 atoms held, in a cell of 0.85 nm² by 22.5 Å, with a dipole correction. Its k-mesh is 2×2 shifted for structures and 3×3 shifted for energies, which are extrapolated from a Gaussian smearing of 0.2 eV. Each energy had a search for lower electronic states. rev-vdW-DF2's also tested for a magnet, and the other methods have spin only where it found one. Wavenumbers are with the slab held still, so by the reduced mass the stretch of a bond to one of its atoms is too low, by up to about half where that atom is much the lighter. Reactants and products are each at their lowest found, and apart, from runs that aren't among those timed here. Atoms count as bonded within 1.22 times the sum of their covalent radii plus 0.1 Å, and hollows of different stacking aren't told apart.", "search": "The learned potential PET-MAD began 18 scans and 40 guesses with the bonds half made, and refined the lowest, which it also tried at 24 other places. Another learned potential climbed from 32 copies of the lowest tops. DFT tried 3 of the lowest paths, and a lower one may exist. Moves between sites and conformers are taken to be faster than the step. One calculator jumped between all these structures, which is the likely cause of any warning on its trajectory's energy.", "known_errors": ["Against 15 barriers of small molecules on Ru, Rh, Ir and NiAl, derived from measurements (three are those of functionals that match molecular beams, one of them RPBE), the mean absolute error was 0.41 eV (46% of the mean size) in rev-vdW-DF2, 0.50 (55%) in r²SCAN+rVV10, 0.35 (39%) in optB88-vdW and 0.16 (18%) in RPBE. On average rev-vdW-DF2 put the 7 from the gas 0.56 eV (77%) too low, the 5 splittings on the surface 0.29 eV (31%) too low and the 3 recombinations 0.28 eV (22%) too high. In rev-vdW-DF2, 29 differences between them of over 0.2 eV (0.87 on average) were 58% off, and 86% had the right sign. So rev-vdW-DF2 missed our pass mark (0.2 eV and 25%, with differences under 50% off and 85% right in sign). RPBE met it. Trends between faces are barely tested. No measured case had a halogen, a precursor or a large ligand, or was on Mo or a silicide.", "A random 162 steps were searched again on PET-MAD alone, about three times as hard and from another seed. In rev-vdW-DF2 its top was over 0.1 eV lower (about 14% of a typical barrier) in 24, and that much higher in 11. Only 10 of the lower ones were converged saddles that lead to the products, and those were at most 0.5 eV lower.", "As a test of the program alone, VASP made r²SCAN+rVV10 single points on the same structures for 1099 steps of smaller fragments without spin. Its barriers differed from our DFT code's by a mean 0.004 eV (0.6% of their mean size), and by at most 0.03."], "outcome": "The top is a saddle that was converged on DFT's forces, with a negative curvature along its mode. DFT relaxations from its two sides gave the structures before and after it. Those could stop at 0.05 eV/Å, so either may be a shelf and no true minimum.", "top_above_the_reactants_eV": {"rev-vdW-DF2": 0.58, "r²SCAN+rVV10": 0.61, "optB88-vdW": 0.62, "RPBE": 0.63, "range": "0.05 eV, 8% of their mean size (0.04 eV without RPBE)"}, "reaction_energy_eV": {"rev-vdW-DF2": -0.04, "r²SCAN+rVV10": 0.05, "optB88-vdW": -0.01, "RPBE": 0.02, "range": "0.09 eV, of values near zero (0.09 eV without RPBE)", "signs": "differ"}, "rates": {"about": "By transition-state theory, at kT/h over the highest in free energy of the top and the two sides, with no tunnelling, diffusion or count of equivalent paths. Where two fragments meet, a constant is per site, and is to be multiplied by both coverages. The adsorbate's atoms vibrate harmonically on a rigid slab, with imaginary modes and those under 50 cm⁻¹ raised to that, which understates the entropy of what is loosely bound.", "°C": [200, 300, 400], "forward": {"rev-vdW-DF2_zero_point_change_to_the_top_eV": -0.12, "rev-vdW-DF2_prefactor_over_the_top_at_300_°C_per_s": "1.0e+13", "log10_rate_constant_per_s": {"rev-vdW-DF2": [8.0, 9.0, 9.6], "r²SCAN+rVV10": [7.7, 8.7, 9.4], "optB88-vdW": [7.6, 8.6, 9.3], "RPBE": [7.5, 8.5, 9.2], "range": [0.5, 0.5, 0.4], "range_without_RPBE": [0.4, 0.4, 0.3]}}, "backward": {"rev-vdW-DF2_zero_point_change_to_the_top_eV": -0.03, "rev-vdW-DF2_prefactor_over_the_top_at_300_°C_per_s": "1.5e+13", "log10_rate_constant_per_s": {"rev-vdW-DF2": [6.8, 8.0, 8.8], "r²SCAN+rVV10": [7.4, 8.5, 9.3], "optB88-vdW": [6.7, 7.9, 8.8], "RPBE": [6.9, 8.0, 8.9], "range": [0.7, 0.6, 0.5], "range_without_RPBE": [0.7, 0.6, 0.5]}}}, "in_rev-vdW-DF2": {"apart": {"CHCHC(CHC)CHCH*": "C to 3 Ni (×3); C to 1 Ni (×4)", "CHCHC(CHC)CHC*": "C to 3 Ni (×3); C to 1 Ni (×4)", "H*": "H to 3 Ni"}, "along_the_path": {"before": {"eV_against_the_top_on_the_structures_mesh": -0.54, "parting_C11–H12_Å": 1.11, "bonded": "C to 3 Ni (×3); C to 1 Ni (×4)"}, "top": {"eV_against_the_top_on_the_structures_mesh": 0.0, "parting_C11–H12_Å": 1.72, "bonded": "C to 3 Ni (×3); C to 1 Ni (×3); H to 1 Ni"}, "after": {"eV_against_the_top_on_the_structures_mesh": -0.55, "parting_C11–H12_Å": 2.83, "bonded": "C to 3 Ni (×3); C to 1 Ni (×3); H to 3 Ni"}}, "at_the_top": {"bonds_to_the_slab_Å": {"C1–Ni(s)": [1.84, 1.86, 1.93], "C2–Ni(s)": [2.04], "C5–Ni(s)": [2.07], "C7–Ni(s)": [1.92, 2.03, 2.11], "C9–Ni(s)": [2.02], "C11–Ni(s)": [1.81, 1.87, 1.96], "H12–Ni(s)": [1.49]}, "own_bonds_Å": {"C1–C2": 1.41, "C2–C4": 1.47, "C4–C5": 1.46, "C5–C7": 1.43, "C4–C9": 1.45, "C9–C11": 1.41}, "bader_charge_e": -1.29, "bader_charges_e": {"C1": -0.42, "C2": -0.09, "C4": -0.05, "C5": -0.09, "C7": -0.37, "C9": -0.07, "C11": -0.37}, "work_function_eV": {"clean": 5.33, "with_it": 4.47}, "d_band_centre_of_the_bonded_atoms_when_clean_eV": -1.46, "moment_of_the_cell_μB": {"clean": 41.45, "with_it": 38.42}, "largest_move_of_a_slab_atom_Å": 0.23, "wavenumbers_cm-1": "769i 195 218 288 298 323 362 398 430 452 456 491 524 531 582 616 688 705 762 785 825 864 1038 1117 1149 1166 1190 1263 1293 1341 1371 1864 2699 3001 3025 3042", "structure_Å": "C1 0.00 0.00 1.28; C2 0.15 -1.21 2.00; H3 -0.67 -1.66 2.57; C4 1.46 -1.88 2.02; C5 1.55 -3.33 2.13; H6 0.82 -3.83 2.79; C7 2.58 -4.11 1.51; H8 2.70 -5.12 1.98; C9 2.67 -1.09 1.98; H10 3.56 -1.48 2.48; C11 2.66 0.11 1.25; H12 4.19 0.84 1.52; Ni(s) 1.28 0.84 0.22; Ni(s) -0.03 -1.42 -0.02; Ni(s) -1.20 0.80 0.13; Ni(s) 1.23 -3.54 0.10; Ni(s) 3.78 -3.51 0.14; Ni(s) 2.52 -5.65 0.07; Ni(s) 2.56 -1.38 -0.01; Ni(s) 3.82 0.85 0.07"}}, "run_times": ["a search for a fragment's poses with the learned potential PET-MAD (76 atoms): 516 s on 16 vCPUs (AMD EPYC).", "a search for a step's saddles with the learned potential PET-MAD (76 atoms): 531 s on 16 vCPUs (Intel Xeon).", "rev-vdW-DF2 search for a saddle and its ends in our DFT code, with the learned potential PET-MAD choosing the steps (76 atoms): 1,382 s on 16 vCPUs (AMD EPYC).", "rev-vdW-DF2 relaxation of a slab in our DFT code (64 atoms): 78 s on 16 vCPUs (AMD EPYC).", "rev-vdW-DF2 single point on a slab in our DFT code, with a search for lower electronic states, 3 runs (64 to 76 atoms): 145 to 330 s each on 16 vCPUs (AMD EPYC, Intel Xeon).", "r²SCAN+rVV10 single point on a slab in our DFT code, with a search for lower electronic states, 2 runs (64 to 76 atoms): 550 to 561 s each on 16 vCPUs (AMD EPYC, Intel Xeon).", "optB88-vdW single point on a slab in our DFT code, with a search for lower electronic states, 2 runs (64 to 76 atoms): 158 to 384 s each on 16 vCPUs (AMD EPYC, Intel Xeon).", "RPBE single point on a slab in our DFT code, with a search for lower electronic states, 2 runs (64 to 76 atoms): 244 to 316 s each on 16 vCPUs (Intel Xeon).", "searches for saddles and their ends with a learned potential, and not DFT (76 atoms): 11 s on one shared H100.", "rev-vdW-DF2 force constants of an adsorbate by finite differences in our DFT code, 2 runs (76 atoms): 615 to 628 s each on 16 vCPUs (AMD EPYC)."]}